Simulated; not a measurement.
{"formula": "SnTaNbO6", "space_group": "P-31c", "property": "refractive index and optical absorption", "method": {"name": "r²SCAN by independent particles, moved to HSE06's gap, without excitons, local fields, phonons or spin–orbit coupling", "program": "dft", "known_error": "In our tests on 54 crystals with direct gaps over 1.2 eV, it missed the refractive index measured below the gap by 3% on average, while Abbe numbers were about a quarter too high, and absorption near the edge was often only half the measured."}, "notes": ["The onsets share the error of HSE06's gap. In our tests on 25 oxides of early transition metals to which it gave 2 to 4 eV, HSE06 missed the measured gap, mostly an edge of absorption, by 0.4 eV on average, and was usually too wide.", "The remaining notes are on the crystal's structure and ground state.", "The gap in r²SCAN is typically 20 to 30% too narrow, by our tests."], "caution": "Some of these results are doubtful; see the notes after them.", "values": {"refractive_index_at_long_wavelengths": 2.32, "electronic_permittivity": 5.4, "refractive_index_at_589_nm": 2.45, "refractive_index_at_589_nm_by_polarisation": {"across c": 2.46, "along c": 2.45}, "birefringence_at_long_wavelengths": 0.03, "birefringence_at_589_nm": 0.008, "abbe_number": null, "onset_of_direct_absorption_at_1_per_μm_eV": 2.93, "onset_above_band_gap_eV": 0.53, "onset_of_direct_absorption_at_10_per_μm_eV": 3.5, "direct_absorption_at_589_nm_per_μm": 0, "efficiency_of_an_ideal_solar_cell_0.5_μm_thick_by_direct_absorption_percent": 4.3}, "structure": {"cell": {"a": 5.313, "c": 10.316}, "sites": [["Sn", "2b", 0, 0, 0], ["Ta", "2c", "1/3", "2/3", 0.25], ["Nb", "2d", "2/3", "1/3", 0.25], ["O", "12i", 0.0005, 0.3788, 0.1441]], "relaxed_in": "r²SCAN", "starting_structure": "a calculated one from the Alexandria database"}, "ground_state": {"method": "r²SCAN", "program": "dft", "energy_above_hull_meV_per_atom": 96, "magnetic_order": "none"}, "notes_on_the_results": {"notes": ["Every transition is moved up by 0.79 eV, which makes the least direct gap 2.80 eV, as in HSE06. The band gap in HSE06 is 2.40 eV, and without phonons nothing is absorbed between the two.", "The transition across r²SCAN's least direct gap, at Γ, is forbidden or nearly so: its Kane energy 2|p|²/m is under 0.01 eV. The first transition at that point whose mean Kane energy is 1 eV or more lies 1.89 eV higher.", "Some polarisation reaches 1 per μm at 2.87 eV, and at 3.32 eV all of them do, a spread of 0.45 eV. By axis, it is first reached at 2.87 eV across c and 3.32 eV along c.", "Up to 10 eV, the mean ε₂, smoothed by 0.1 eV, has peaks of 6.3 at 3.8 eV, 7.5 at 5.8 eV, 7.0 at 6.8 eV and 5.4 at 7.8 eV.", "The mean index rises by 0.1227 from 656 to 486 nm, for an Abbe number of 11.9, which doesn't count, since with phonons the crystal would absorb some of that light across its indirect gap.", "Sunlight (AM1.5G) offers 7.5 mA/cm² above the band gap of 2.40 eV, of which a film 500 nm thick on a mirror, with no reflection at its front, absorbs 2.3 by direct transitions. With only the radiative loss of a perfect absorber with that gap, a film's efficiency would be 4.3%. With so indirect a gap a real film also absorbs with a phonon's help, as silicon does, and could be far more efficient."]}, "run_times": {"this_property": ["HSE06 single point with band energies (18 atoms, 48 k-points, bands at 2 k-points): 25 s on 16 vCPUs (AMD EPYC).", "r²SCAN single point with independent-particle optics (18 atoms, 75 k-points, 151 bands, k·p interpolation between the k-points): 63 s on 4 vCPUs (AMD EPYC).", "r²SCAN single point with independent-particle optics (18 atoms, 75 k-points, 1 k-point for the optics, 46 empty bands): 16 s on 4 vCPUs (AMD EPYC).", "Together these used 12 vCPU-minutes."]}}